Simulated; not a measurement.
{"conductor": "PtAl2 (fluorite)", "space_group": "Fm-3m (225)", "shape": "a free-standing (110) film", "atoms_in_the_bare_cut's_repeat": "Al8Pt4", "nominal_thickness_nm_at_r²SCAN's_lattice": 0.83, "series": ["The (110) films of PtAl2 (fluorite)"], "about": "The ballistic conductance counts the channels that are open along the current, with the atoms at rest. It's the most that this perfect periodic structure could pass, with ideal contacts, and isn't a resistivity: a real line conducts far less once it's longer than a mean free path, and roughness can scatter its surface's states most.", "method": "Plane-wave PAW DFT in VASP, in r²SCAN, PBEsol, RPBE and PBEsol+SOC, at 450 eV, with the datasets Al and Pt, about 15 Å of vacuum and no dipole correction. The structure is r²SCAN's, and in PBEsol and RPBE it's scaled evenly to that method's own bulk volume, without being relaxed again. PBEsol+SOC adds spin–orbit coupling to PBEsol's converged potential, without further self-consistency. The self-consistent run, which gives the work function, has a Gaussian smearing of 0.06 eV, and k-points that span 60 Å or more. In its fixed potential we took the bands and their slopes at 744 k-points in r²SCAN, on a mesh that is 3 times as fine near the Fermi level. Our own script then continued each level linearly across its cell of that mesh, found the chemical potential at 300 K, and averaged the number of open channels over the electrons' energies. The bulk's values are calculated likewise, along the same direction. The nominal thickness is that of a layer that holds the conductor's atoms at the bulk's mean volume for an atom. The excess energy is at 0 K, over as much of the bulk crystal as its atoms make. 1 fΩ m² is 10⁻¹⁵ Ω m², and one quantum is 77.5 µS.", "structure_found_by": "It's a flat cut through the crystal. It keeps r²SCAN's bulk lattice along its plane, in the shortest repeat. PBEsol relaxed all its atoms, both as cut and from a shaken start with no symmetry. The shaken one ended no lower, to within 5 meV, so r²SCAN then relaxed the other. Longer repeats and other packings weren't searched, so it needn't be the lowest form, and a real film might reconstruct or break up. r²SCAN's relaxation has 0.1 eV of smearing, and k-points that span 40 Å or more. With those it also tried a start with parallel moments and one with mixed signs. No moment of 0.1 μB stayed that lowers the cell by 3 meV, so the final runs start with no spin.", "tests": "Our sums gave free electrons' exact conductance within 1% in one, two and three dimensions, but they can miscount at a node or a small gap, usually upwards, unless the mesh there is very fine. Several metals' bulk conductances are within about 1% of those that a second code, our DFT code, gave by another method, and CoSi's and CuAl2's within 3%. A finer mesh moved most tested bulks' by at most about 1%. In seven films, of Cu, Ru, Mo, NiAl, MoP, CoSi and NbAs, a cutoff of 600 eV, 5 Å more vacuum, denser k-points or a finer mesh for the bands moved r²SCAN's conductance by at most 1.1%, its excess energy by 0.4% and its work function by 0.03 eV (0.7%). ", "lab_check": "The conductance hasn't been checked against measurements. The work functions missed our check, on 24 clean faces of ten elements, in films of 1.5 nm or more, against Derry, Kern and Worth's recommended values (as arXiv:1902.07811 quotes them). On average r²SCAN's were 0.28 eV (5.9%) off, PBEsol's 0.20 eV (4.2%) and RPBE's 0.41 eV (8.7%), mostly too low, where our mark was 5%. Their changes between faces were 38 to 43% off, against a mark of 35%, though about 89% had the right sign.", "results": {"r²SCAN": {"ballistic_conductance_along": {"[1-10]": {"in_quanta_of_2e2_over_h_per_nm_of_width": 7.14, "per_area_of_the_cross_section_per_fOhm_m2": 0.663, "the_bulk's_per_fOhm_m2": 0.89, "over_the_bulk's": 0.745, "quanta_with_the_chemical_potential_shifted_by_eV": {"-0.2": 6.8, "-0.1": 7.42, "+0.1": 7.09, "+0.2": 8.09}, "conductivity_over_the_bulk's_if_all_states_had_one_lifetime": 0.522}, "[001]": {"in_quanta_of_2e2_over_h_per_nm_of_width": 6.49, "per_area_of_the_cross_section_per_fOhm_m2": 0.602, "the_bulk's_per_fOhm_m2": 0.921, "over_the_bulk's": 0.654, "quanta_with_the_chemical_potential_shifted_by_eV": {"-0.2": 7.06, "-0.1": 7.27, "+0.1": 6.06, "+0.2": 6.97}, "conductivity_over_the_bulk's_if_all_states_had_one_lifetime": 0.461}}, "density_of_states_at_the_chemical_potential_per_eV_and_atom_of_the_conductor": 0.397, "the_bulk's_density_of_states": 0.376, "work_function_eV": 4.56, "excess_energy_eV_per_atom": 0.38, "excess_energy_per_nominal_surface_J_m2": 1.49}, "PBEsol": {"lengths_scaled_by": 0.9993, "ballistic_conductance_along": {"[1-10]": {"in_quanta_of_2e2_over_h_per_nm_of_width": 7.46, "per_area_of_the_cross_section_per_fOhm_m2": 0.694, "the_bulk's_per_fOhm_m2": 0.89, "over_the_bulk's": 0.779, "quanta_with_the_chemical_potential_shifted_by_eV": {"-0.2": 6.99, "-0.1": 7.67, "+0.1": 7.45, "+0.2": 8.36}, "conductivity_over_the_bulk's_if_all_states_had_one_lifetime": 0.554}, "[001]": {"in_quanta_of_2e2_over_h_per_nm_of_width": 6.73, "per_area_of_the_cross_section_per_fOhm_m2": 0.626, "the_bulk's_per_fOhm_m2": 0.922, "over_the_bulk's": 0.679, "quanta_with_the_chemical_potential_shifted_by_eV": {"-0.2": 7.08, "-0.1": 7.38, "+0.1": 6.31, "+0.2": 7.22}, "conductivity_over_the_bulk's_if_all_states_had_one_lifetime": 0.477}}, "density_of_states_at_the_chemical_potential_per_eV_and_atom_of_the_conductor": 0.424, "the_bulk's_density_of_states": 0.392, "work_function_eV": 4.56, "excess_energy_eV_per_atom": 0.386, "excess_energy_per_nominal_surface_J_m2": 1.51}, "RPBE": {"lengths_scaled_by": 1.0129, "ballistic_conductance_along": {"[1-10]": {"in_quanta_of_2e2_over_h_per_nm_of_width": 7.37, "per_area_of_the_cross_section_per_fOhm_m2": 0.676, "the_bulk's_per_fOhm_m2": 0.865, "over_the_bulk's": 0.781, "quanta_with_the_chemical_potential_shifted_by_eV": {"-0.2": 6.55, "-0.1": 7.33, "+0.1": 7.17, "+0.2": 8.06}, "conductivity_over_the_bulk's_if_all_states_had_one_lifetime": 0.551}, "[001]": {"in_quanta_of_2e2_over_h_per_nm_of_width": 6.68, "per_area_of_the_cross_section_per_fOhm_m2": 0.613, "the_bulk's_per_fOhm_m2": 0.899, "over_the_bulk's": 0.682, "quanta_with_the_chemical_potential_shifted_by_eV": {"-0.2": 6.93, "-0.1": 7.19, "+0.1": 6.11, "+0.2": 7.06}, "conductivity_over_the_bulk's_if_all_states_had_one_lifetime": 0.472}}, "density_of_states_at_the_chemical_potential_per_eV_and_atom_of_the_conductor": 0.448, "the_bulk's_density_of_states": 0.403, "work_function_eV": 4.36, "excess_energy_eV_per_atom": 0.315, "excess_energy_per_nominal_surface_J_m2": 1.2}, "PBEsol+SOC": {"lengths_scaled_by": 0.9993, "ballistic_conductance_along": {"[1-10]": {"in_quanta_of_2e2_over_h_per_nm_of_width": 6.99, "per_area_of_the_cross_section_per_fOhm_m2": 0.65, "the_bulk's_per_fOhm_m2": 0.857, "over_the_bulk's": 0.759, "quanta_with_the_chemical_potential_shifted_by_eV": {"-0.2": 6.22, "-0.1": 6.68, "+0.1": 6.29, "+0.2": 6.24}, "conductivity_over_the_bulk's_if_all_states_had_one_lifetime": 0.5}, "[001]": {"in_quanta_of_2e2_over_h_per_nm_of_width": 6.32, "per_area_of_the_cross_section_per_fOhm_m2": 0.588, "the_bulk's_per_fOhm_m2": 0.869, "over_the_bulk's": 0.676, "quanta_with_the_chemical_potential_shifted_by_eV": {"-0.2": 6.37, "-0.1": 6.68, "+0.1": 5.56, "+0.2": 5.49}, "conductivity_over_the_bulk's_if_all_states_had_one_lifetime": 0.402}}, "density_of_states_at_the_chemical_potential_per_eV_and_atom_of_the_conductor": 0.468, "the_bulk's_density_of_states": 0.395}}, "agreement_on_the_conductance_per_area": {"[1-10]": {"range_across_methods_as_percent_of_their_mean": 7, "it_is": "below the bulk's in every method"}, "[001]": {"range_across_methods_as_percent_of_their_mean": 6, "it_is": "below the bulk's in every method"}}, "inside_the_film": {"about": "In r²SCAN. The shares of the conductance along [1-10] weigh each state by its projections on the atoms' spheres, which favour d orbitals.", "layers": 4, "spacings_of_the_top_layers_in_the_bulk_and_here_A": [[2.086, 1.987], [2.086, 2.069], [2.086, 1.987]], "percent_of_the_conductance_by_layer_from_the_top": [["Al2Pt", 25.5], ["Al2Pt", 24.5], ["Al2Pt", 24.5], ["Al2Pt", 25.5]]}, "structure_in_r²SCAN": {"repeat_A": [[4.172, 0.0, 0.0], [0.0, 5.9, 0.0]], "currents'_directions": {"[1-10]": [1.0, 0.0, 0.0], "[001]": [0.0, 1.0, 0.0]}, "atoms_A": [["Pt", 0.0, 5.9, 7.61], ["Al", 2.086, 1.379, 7.638], ["Al", 2.086, 4.521, 7.638], ["Pt", 2.086, 2.95, 9.567], ["Al", 0.0, 4.432, 9.64], ["Al", 0.0, 1.469, 9.64], ["Pt", 0.0, 5.9, 11.733], ["Al", 2.086, 1.481, 11.66], ["Al", 2.086, 4.419, 11.66], ["Pt", 2.086, 2.95, 13.69], ["Al", 0.0, 4.329, 13.662], ["Al", 0.0, 1.571, 13.662]]}, "run_times": ["r²SCAN relaxation of a bulk crystal, in VASP, 2 runs (3 atoms): 27 to 54 s each on 16 vCPUs (Intel Xeon).", "r²SCAN bands of a bulk crystal, in VASP (3 atoms): 103 s on 32 vCPUs (Intel Xeon).", "PBEsol relaxation of a bulk crystal, in VASP, 2 runs (3 atoms): 10 to 24 s each on 16 vCPUs (Intel Xeon).", "PBEsol bands of a bulk crystal, in VASP (3 atoms): 41 s on 32 vCPUs (AMD EPYC).", "RPBE relaxation of a bulk crystal, in VASP, 2 runs (3 atoms): 9 to 19 s each on 16 vCPUs (AMD EPYC, Intel Xeon).", "RPBE bands of a bulk crystal, in VASP (3 atoms): 67 s on 32 vCPUs (AMD EPYC).", "PBEsol bands with spin–orbit coupling of a bulk crystal, in VASP (3 atoms): 295 s on 32 vCPUs (Intel Xeon).", "PBEsol relaxation of a film, in VASP, 2 runs (12 atoms): 124 to 329 s each on 16 vCPUs (Intel Xeon).", "r²SCAN relaxation of a film, in VASP (12 atoms): 288 s on 16 vCPUs (AMD EPYC).", "r²SCAN single point of a film, in VASP, 2 runs (12 atoms): 611 to 617 s each on 16 vCPUs (AMD EPYC, Intel Xeon).", "r²SCAN bands of a film, in VASP (12 atoms): 5,254 s on 16 vCPUs (AMD EPYC).", "r²SCAN single point of a bulk crystal, in VASP (3 atoms): 194 s on 16 vCPUs (Intel Xeon).", "PBEsol bands of a film, in VASP (12 atoms): 3,691 s on 16 vCPUs (AMD EPYC).", "PBEsol single point of a bulk crystal, in VASP (3 atoms): 68 s on 16 vCPUs (AMD EPYC).", "RPBE bands of a film, in VASP (12 atoms): 2,839 s on 16 vCPUs (AMD EPYC).", "RPBE single point of a bulk crystal, in VASP (3 atoms): 63 s on 16 vCPUs (AMD EPYC).", "PBEsol bands with spin–orbit coupling of a film, in VASP (12 atoms): 6,239 s on 16 vCPUs (AMD EPYC)."]}